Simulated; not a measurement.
{"formula": "CaAu6Al3", "space_group": "P1", "property": "optical response and colour of a metal", "method": {"name": "r²SCAN", "program": "dft", "known_error": "In our tests on 21 metals, its reflectance near 633 nm missed the measured one by 4 percentage points in the median, but by 19 to 28 in copper, TiN and AuAl₂, and in an earlier test by 38 in VN."}, "notes": ["The spectrum is that of independent particles, without local fields or spin–orbit coupling. The free electrons' damping isn't calculated, but taken as 0.1 eV. The transitions between bands are smeared by 0.1 eV, and their lifetimes, which would smooth peaks and dips, are left out.", "A reflectance is a flat surface's at normal incidence, and the colour is that of its mirror reflection in daylight. They and ε are means over polarisations. The film is free-standing and has that mean ε, and the sunlight is AM1.5G. The sphere is far smaller than the wavelength, and a value for a range is a mean over photon energy.", "r²SCAN puts the filled d bands of Au too high, so any transitions from them begin too low, in a true metal by some tenths of an eV.", "The lowest plasmon is taken as the first energy at which ε₁ rises through zero with an ε₂ under 2, or under 5 if that zero is sharp."], "values": {"unscreened_plasma_energy_of_free_electrons_eV": 4.38, "least_unscreened_plasma_energy_over_polarisations_eV": 4.18, "polarisation_of_plasmon_and_onset": "in the direction in which the crystal conducts best", "lowest_plasmon_eV": null, "interband_onset_eV": null, "reflectance_percent": {"450 nm": 63, "550 nm": 67, "633 nm": 71, "650 nm": 72}, "permittivity_at_633_nm": {"ε1": -15, "ε2": 17}, "interband_ε2": {"0.5 eV": 147, "0.75 eV": 86, "1 eV": 57, "1.25 eV": 40, "1.5 eV": 28, "2 eV": 16, "3 eV": 8.6, "5 eV": 4.7}, "plasmonic_quality_−ε1/ε2_at_633_nm": 0.89, "colour_CIELAB": {"L*": 86, "a*": 1, "b*": 4, "C*": 4}, "sunlight_absorbed_by_an_opaque_piece_percent": 28, "daylight_through_a_10_nm_film_percent": 26, "width_of_hyperbolic_range_eV": 0.0, "absorption_of_a_small_sphere_in_water_um2_per_um3": {"400 to 700 nm": 18, "700 to 1350 nm": 3.1}, "mean_interband_ε2_from_800_to_2500_nm": 65}, "structure": {"cell": {"a": 6.136, "b": 6.138, "c": 6.107, "alpha": 106.02, "beta": 104.05, "gamma": 110.28}, "sites": [["Ca", "1a", 0, 0, 0], ["Au", "1a", 0.0323, 0.1431, 0.5341], ["Au", "1a", 0.4464, 0.6783, 0.6825], ["Au", "1a", 0.4842, 0.3488, 0.9517], ["Au", "1a", 0.5269, 0.0033, 0.1726], ["Au", "1a", 0.7646, 0.4338, 0.6397], ["Au", "1a", 0.975, 0.4988, 0.2759], ["Al", "1a", 0.1832, 0.5547, 0.9724], ["Al", "1a", 0.3527, 0.9738, 0.5126], ["Al", "1a", 0.6689, 0.7064, 0.379]], "relaxed_in": "r²SCAN", "starting_structure": "a calculated one from the Alexandria database"}, "ground_state": {"method": "r²SCAN", "program": "dft", "energy_above_hull_meV_per_atom": 84, "magnetic_order": "none"}, "notes_on_the_results": {"notes": ["The free electrons' plasma energy is 4.38 eV (4.7 at 26° from a, 4.3 at 33° from c and 4.2 at 45° from b). The plasmon is given for light polarised in the direction in which the crystal conducts best. That polarisation's ε₁ first rises through zero at 10.14 eV, but with an ε₂ of 2.0 that is too damped to count as a plasmon. With such a loss a zero counts only if its width is under a fifth of its energy, and this one's width is more than that energy. That polarisation has no plasmon up to 22 eV.", "For light polarised in the direction in which the crystal conducts best, the ε₂ of the transitions between bands is already over 1 at 0.3 eV, the lowest energy that is looked at, so no onset is given.", "At 633 nm, depending on the polarisation, the reflectance runs from 70 to 73%, a contrast of 4 points by the unrounded values.", "The absorption of a small sphere of it in water has no strong, clear peak between 0.5 and 5 eV, but rises to 94 μm² per μm³ by 5 eV. The sphere's plasmon needs ε₁ near −3.5 and a small ε₂."]}, "run_times": {"this_property": ["r²SCAN single point with independent-particle optics (10 atoms, 7×7×7 k-mesh, 130 bands, k·p interpolation between the k-points): 89 s on 16 vCPUs (AMD EPYC)."]}}